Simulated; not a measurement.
{"material": "amorphous SiO₂/largely crystalline HfO₂ with an oxide layer of 75% Y and 25% Rb", "family": "dipole layers between amorphous silica and largely crystalline hafnia", "design": {"dopant": "Y", "codopant": "Rb", "share": 25}, "added_cations_1e14_per_cm2": {"Rb": 1.81, "Y": 5.44}, "method": "Learned potentials made this structure. NEP89 quenched the two films, and PET-MAD relaxed them, and then, with every mass set to 25 u, melted the middle of the stack at 5000 K, held it at 3200 K for 4.5 ps, cooled it to 1400 K in 9 ps and then to 100 K, and relaxed it. r²SCAN at 500 eV (PAW, Γ point, dipole correction) then relaxed it for up to 12 steps, towards 0.12 eV/Å. Atoms tagged 0 stayed where the potentials put them, and those tagged 2 moved as one body. The undoped stacks' and crystalline oxides' values were calculated beforehand in the DFT code, with the same PAW files. A threshold shift is the vacuum step of a blank, which is the same stack with a layer of HfO₂, less this stack's.", "check_against_measurements": "This method missed its check: for six elements, differences between mean shifts were 0.32 V off, where 0.25 was allowed and predicting no change gives 0.44. That supports a large change's direction, and not its size. The other quantities are unchecked. No measured shift was compared for Rb. Measured with Y alone, in other stacks: −0.14 V for 0.1 nm of its oxide, and −0.22 V for 0.7 nm (Zheng et al., IEEE Transactions on Electron Devices, 2022).", "limits": "There is no silicon channel, gate metal or fixed charge, and the layer was put at the interface by hand. The potentials have no explicit long-range electrostatics. PET-MAD's energies favour large dipoles more than r²SCAN's do, so it probably exaggerates differences between layers. The slab's free faces can set its gap. The melt's height is fixed by an assumed volume for each oxide, which the added thickness mostly repeats.", "note": "This is one small glass. Its step scatters from glass to glass by 0.6 to 1.2 V, depending on the layer, so only the mean of many is a prediction. A state's shares are as the DFT code divides it among the atoms, and another division would give other shares.", "zero_of_the_shifts": "The blank only adds HfO₂ to HfO₂, which should shift nothing, yet its vacuum step lies 0.26 ± 0.05 V from that of the stack with no layer, for an unknown cause. So the zero of these shifts is unsure by about that much, and those from the blank were mostly more negative than the measured ones.", "threshold_shift_of_all_cells_V": {"mean": -1.014, "standard_error": 0.09, "cells": 125, "mean_from_the_stack_with_no_layer": -0.749}, "r2SCAN": {"vacuum_step_hafnia_less_silica_eV": -0.274, "slab_gap_eV": 4.044, "highest_filled_state_shares": {"Si": 0.0, "O": 0.95, "Hf": 0.03, "Y": 0.02, "Rb": 0.0}, "lowest_empty_state_shares": {"Si": 0.01, "O": 0.48, "Hf": 0.49, "Y": 0.02, "Rb": 0.0}, "threshold_shift_V": -1.266, "largest_force_left_eV_per_angstrom": 0.113, "dopants": {"Rb": {"effective_coordination_number": 6.21, "oxygen_bond_angstrom": 3.024, "share_of_its_oxygens_on_Si": 0.85, "share_of_its_oxygens_on_Hf": 0.31}, "Y": {"effective_coordination_number": 5.74, "oxygen_bond_angstrom": 2.292, "share_of_its_oxygens_on_Si": 0.42, "share_of_its_oxygens_on_Hf": 0.69}}, "Si_O_Si_bridges": 42, "oxygens_on_one_Si": 11, "O_O_bonds": 0}, "structure_from_the_learned_potentials": {"cell_angstrom": [10.5, 10.5, 30.0], "elements": "Si O Si O O O O Si Si Si O Si Si O O O O O Si O O O Si Si O O Si O O Si Si O Si O O O O O Si O O Si O O O O O Si Si O O O O Si Si O O O O O O Si Si O O O O Si O Si O O O Hf Hf O Hf Hf O Hf Hf O O O O O O O O O Hf Hf Hf O O O O O O O Hf Hf Hf Hf O O O O Hf O O O Hf O O Hf O O O O O Hf O O O O O Hf O O O O Hf O Hf Hf Hf Hf O O O O O Hf O Y Y O O O Y O Y Y O O Rb O Rb O Y O", "tags": "111110010000110110011101010101100001001110000101001011000001110010111011222111211211211111222111121211121212111112122212112122121112111112111221111111111111111111", "positions_angstrom": [[6.274, 7.021, 9.758], [9.625, 0.022, 13.269], [1.891, 4.157, 10.875], [6.866, 7.54, 16.278], [6.926, 0.627, 9.622], [4.228, 0.771, 6.242], [3.615, 0.023, 8.596], [10.266, 6.336, 10.366], [8.544, 1.323, 6.358], [1.654, 8.799, 6.862], [7.317, 7.693, 6.339], [6.32, 3.353, 6.394], [7.545, 4.81, 10.931], [7.426, 3.552, 9.916], [10.498, 6.438, 8.783], [6.333, 5.898, 10.934], [8.793, 5.796, 10.67], [3.289, 8.769, 6.693], [4.272, 9.977, 7.211], [6.674, 8.525, 10.304], [3.238, 0.95, 12.78], [2.37, 9.18, 12.04], [1.027, 1.058, 6.073], [6.251, 2.473, 9.48], [3.034, 5.487, 8.259], [5.073, 2.349, 10.456], [7.544, 6.204, 6.982], [0.073, 7.753, 11.134], [8.376, 9.32, 8.222], [5.801, 8.577, 15.522], [8.658, 3.34, 13.226], [3.107, 3.1, 7.368], [0.102, 6.146, 7.203], [7.594, 2.522, 5.809], [7.888, 10.376, 5.942], [9.059, 2.215, 12.07], [9.104, 5.886, 6.674], [1.35, 9.315, 8.404], [3.168, 0.053, 11.503], [9.392, 0.16, 10.472], [0.735, 5.293, 11.087], [2.081, 4.222, 7.903], [1.308, 1.248, 7.679], [0.946, 4.78, 6.896], [2.177, 1.953, 5.295], [1.812, 3.336, 12.226], [8.712, 1.345, 8.002], [6.264, 10.041, 10.827], [7.343, 9.203, 6.942], [6.665, 4.953, 6.401], [6.689, 9.947, 15.739], [1.139, 9.95, 5.815], [4.687, 10.074, 11.042], [3.415, 6.181, 9.67], [8.544, 0.18, 9.126], [5.803, 9.532, 7.334], [6.145, 2.661, 7.872], [0.892, 7.412, 6.554], [7.179, 6.339, 8.56], [7.881, 2.608, 14.419], [1.55, 3.627, 9.348], [8.852, 0.583, 12.002], [2.012, 0.276, 8.79], [4.918, 3.121, 5.557], [3.347, 4.968, 10.765], [10.025, 1.533, 5.713], [2.069, 0.609, 10.372], [1.656, 7.76, 11.626], [4.742, 7.032, 9.317], [3.613, 2.255, 6.068], [2.434, 7.313, 10.27], [7.274, 0.017, 12.028], [2.052, 9.502, 22.856], [9.058, 7.83, 23.986], [0.319, 5.394, 22.378], [0.141, 6.194, 20.371], [9.016, 2.449, 21.777], [7.324, 2.173, 18.809], [9.068, 4.404, 22.884], [3.42, 6.746, 17.015], [5.496, 7.402, 20.126], [7.309, 6.585, 24.114], [0.283, 3.506, 21.37], [7.284, 1.113, 21.67], [5.556, 1.438, 23.561], [2.404, 3.123, 14.872], [7.298, 6.13, 20.448], [8.077, 2.039, 16.996], [6.241, 0.391, 18.571], [3.758, 3.443, 21.277], [3.799, 0.103, 23.393], [7.3, 0.102, 23.405], [5.556, 7.839, 23.98], [9.086, 1.653, 19.725], [4.15, 5.737, 20.364], [5.427, 6.688, 18.249], [10.335, 2.002, 15.408], [3.811, 9.025, 24.696], [1.778, 9.502, 18.679], [9.059, 1.434, 23.577], [0.454, 0.493, 19.592], [9.186, 3.607, 16.097], [4.287, 0.656, 19.467], [3.819, 5.397, 22.377], [3.572, 4.739, 17.432], [2.058, 1.438, 23.559], [3.745, 2.104, 18.193], [2.047, 6.932, 22.18], [7.309, 5.743, 17.615], [4.187, 0.83, 21.526], [5.475, 2.288, 19.886], [9.49, 9.659, 16.693], [1.978, 2.516, 21.77], [5.569, 4.411, 22.874], [7.789, 5.037, 15.874], [0.298, 0.1, 23.404], [5.549, 6.931, 22.174], [3.808, 6.583, 24.117], [9.834, 4.231, 13.901], [0.304, 9.02, 24.705], [5.29, 8.339, 14.023], [0.998, 9.725, 16.734], [7.298, 9.023, 24.705], [1.794, 7.948, 16.286], [2.068, 4.408, 22.875], [0.309, 6.58, 24.123], [7.356, 3.548, 21.235], [7.324, 5.395, 22.376], [8.774, 7.104, 18.279], [10.458, 8.959, 20.234], [0.545, 4.673, 16.453], [5.557, 9.503, 22.844], [4.359, 3.997, 19.062], [3.885, 8.701, 20.043], [0.364, 5.221, 18.503], [8.872, 7.561, 20.244], [5.649, 2.518, 21.899], [2.055, 7.834, 23.985], [6.299, 4.06, 18.381], [3.256, 6.189, 15.145], [0.219, 1.011, 21.627], [9.061, 6.927, 22.178], [9.052, 9.498, 22.859], [1.885, 7.988, 20.052], [1.877, 10.344, 15.083], [8.549, 0.639, 15.24], [3.038, 8.421, 14.385], [1.953, 6.717, 18.567], [7.591, 4.316, 12.459], [1.551, 3.842, 18.968], [7.567, 9.167, 17.696], [2.207, 1.24, 20.145], [1.562, 5.002, 14.285], [2.007, 2.823, 16.999], [7.183, 8.638, 19.882], [9.007, 4.379, 18.125], [4.831, 3.2, 13.124], [1.823, 6.971, 13.015], [8.001, 6.965, 13.69], [4.394, 8.513, 16.39], [1.35, 1.604, 13.758], [0.797, 1.093, 17.732]]}, "structure_after_r2SCAN": {"cell_angstrom": [10.5, 10.5, 30.0], "elements": "Si O Si O O O O Si Si Si O Si Si O O O O O Si O O O Si Si O O Si O O Si Si O Si O O O O O Si O O Si O O O O O Si Si O O O O Si Si O O O O O O Si Si O O O O Si O Si O O O Hf Hf O Hf Hf O Hf Hf O O O O O O O O O Hf Hf Hf O O O O O O O Hf Hf Hf Hf O O O O Hf O O O Hf O O Hf O O O O O Hf O O O O O Hf O O O O Hf O Hf Hf Hf Hf O O O O O Hf O Y Y O O O Y O Y Y O O Rb O Rb O Y O", "tags": "111110010000110110011101010101100001001110000101001011000001110010111011222111211211211111222111121211121212111112122212112122121112111112111221111111111111111111", "positions_angstrom": [[6.281, 6.988, 9.776], [9.692, -0.057, 13.206], [1.889, 4.104, 10.87], [6.894, 7.288, 16.248], [6.938, 0.613, 9.631], [4.228, 0.771, 6.242], [3.615, 0.023, 8.596], [10.265, 6.296, 10.366], [8.544, 1.323, 6.358], [1.654, 8.799, 6.862], [7.317, 7.693, 6.339], [6.32, 3.353, 6.394], [7.545, 4.769, 10.937], [7.435, 3.532, 9.894], [10.498, 6.438, 8.783], [6.342, 5.86, 10.945], [8.793, 5.751, 10.667], [3.289, 8.769, 6.693], [4.272, 9.977, 7.211], [6.696, 8.494, 10.288], [3.28, 0.876, 12.771], [2.39, 9.115, 12.028], [1.027, 1.058, 6.073], [6.25, 2.462, 9.482], [3.034, 5.487, 8.259], [5.076, 2.339, 10.459], [7.544, 6.204, 6.982], [0.07, 7.701, 11.15], [8.376, 9.32, 8.222], [5.846, 8.329, 15.484], [8.664, 3.213, 13.181], [3.107, 3.1, 7.368], [0.102, 6.146, 7.203], [7.594, 2.522, 5.809], [7.888, 10.376, 5.942], [9.069, 2.14, 11.987], [9.104, 5.886, 6.674], [1.35, 9.315, 8.404], [3.188, -0.013, 11.494], [9.422, 0.097, 10.441], [0.724, 5.232, 11.064], [2.081, 4.222, 7.903], [1.308, 1.248, 7.679], [0.946, 4.78, 6.896], [2.177, 1.953, 5.295], [1.798, 3.26, 12.205], [8.712, 1.345, 8.002], [6.284, 10.0, 10.824], [7.343, 9.203, 6.942], [6.665, 4.953, 6.401], [6.736, 9.697, 15.692], [1.139, 9.95, 5.815], [4.707, 10.03, 11.015], [3.415, 6.152, 9.683], [8.544, 0.18, 9.126], [5.803, 9.532, 7.334], [6.145, 2.661, 7.872], [0.892, 7.412, 6.554], [7.179, 6.339, 8.56], [7.909, 2.403, 14.335], [1.557, 3.597, 9.331], [8.887, 0.512, 11.967], [2.012, 0.276, 8.79], [4.918, 3.121, 5.557], [3.336, 4.928, 10.761], [10.025, 1.533, 5.713], [2.073, 0.571, 10.38], [1.655, 7.703, 11.631], [4.746, 6.998, 9.346], [3.613, 2.255, 6.068], [2.42, 7.274, 10.262], [7.308, -0.046, 12.02], [2.061, 9.131, 22.77], [9.067, 7.46, 23.901], [0.328, 5.023, 22.292], [0.163, 5.879, 20.298], [9.031, 2.084, 21.701], [7.323, 1.878, 18.755], [9.076, 4.033, 22.798], [3.46, 6.459, 16.958], [5.497, 7.072, 20.063], [7.318, 6.214, 24.028], [0.291, 3.151, 21.28], [7.292, 0.754, 21.589], [5.565, 1.067, 23.475], [2.399, 2.921, 14.827], [7.307, 5.786, 20.352], [8.082, 1.789, 16.933], [6.27, 0.089, 18.494], [3.762, 3.09, 21.203], [3.808, -0.268, 23.308], [7.309, -0.269, 23.319], [5.564, 7.468, 23.894], [9.095, 1.306, 19.638], [4.164, 5.388, 20.28], [5.428, 6.384, 18.174], [10.36, 1.804, 15.382], [3.819, 8.654, 24.611], [1.752, 9.159, 18.607], [9.068, 1.063, 23.491], [0.466, 0.159, 19.516], [9.191, 3.383, 16.058], [4.283, 0.35, 19.381], [3.828, 5.026, 22.291], [3.578, 4.445, 17.363], [2.066, 1.067, 23.473], [3.744, 1.79, 18.1], [2.056, 6.561, 22.094], [7.31, 5.464, 17.588], [4.206, 0.472, 21.44], [5.467, 1.965, 19.805], [9.507, 9.383, 16.571], [1.986, 2.158, 21.7], [5.578, 4.04, 22.788], [7.756, 4.776, 15.834], [0.306, -0.271, 23.318], [5.558, 6.56, 22.088], [3.817, 6.212, 24.031], [9.834, 4.083, 13.877], [0.313, 8.649, 24.619], [5.348, 8.105, 13.979], [1.012, 9.442, 16.651], [7.307, 8.652, 24.619], [1.836, 7.678, 16.195], [2.077, 4.037, 22.789], [0.318, 6.209, 24.037], [7.37, 3.183, 21.122], [7.332, 5.024, 22.29], [8.8, 6.826, 18.219], [10.453, 8.629, 20.188], [0.55, 4.446, 16.39], [5.566, 9.132, 22.759], [4.366, 3.677, 18.98], [3.869, 8.335, 19.977], [0.384, 4.938, 18.437], [8.869, 7.246, 20.189], [5.659, 2.151, 21.822], [2.063, 7.463, 23.899], [6.299, 3.748, 18.302], [3.328, 5.944, 15.072], [0.237, 0.662, 21.549], [9.07, 6.556, 22.093], [9.061, 9.127, 22.773], [1.867, 7.646, 19.984], [1.899, 10.124, 15.026], [8.561, 0.428, 15.202], [3.104, 8.203, 14.366], [1.962, 6.409, 18.476], [7.603, 4.227, 12.449], [1.538, 3.532, 18.885], [7.615, 8.903, 17.654], [2.227, 0.908, 20.059], [1.587, 4.805, 14.262], [1.996, 2.526, 16.934], [7.173, 8.311, 19.833], [9.009, 4.119, 18.065], [4.89, 3.068, 13.289], [1.824, 6.869, 12.992], [8.209, 6.78, 13.791], [4.438, 8.257, 16.35], [1.356, 1.404, 13.717], [0.819, 0.776, 17.664]]}, "run_times": ["melt and quench of 2 cells with the learned potential PET-MAD, 64 runs (162 atoms): 2,376 to 4,956 s each on 4 vCPUs (AMD EPYC, Intel Xeon).", "r²SCAN relaxation, 126 runs (162 atoms): 130 to 880 s each on 16 vCPUs (AMD EPYC, Intel Xeon).", "HSE06 single point, 4 runs (162 atoms): 788 to 1,684 s each on 16 vCPUs (Intel Xeon)."]}